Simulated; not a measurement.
{"reaction": "SiH3(vinyl) → SiH3 + vinyl", "what": "Loss of vinyl from vinylsilane as a radical, in the gas", "ligands": {"vinyl": "vinyl"}, "about": "Each species is calculated as one uncharged molecule in vacuum, in its lowest form found, whatever its form in a real solid, liquid or vapour. Molecules are chosen to fill series, and some have never been made.", "series": ["Loss of vinyl from MH3(vinyl) as a radical, in the gas", "Loss of X from SiH3X as a radical, in the gas", "Loss of vinyl from Si(vinyl)Z3 as a radical, in the gas"], "method": {"program": "The DFT code, in Gaussian basis sets, with all electrons and scalar relativity (X2C).", "structures": "Shapes, conformers and spins were searched with the learned potential OrbMol-v2. The lowest few of each spin were then relaxed in PBE0-D3(BJ), which also gave the harmonic vibrations. That used x2c-TZVPPall on C and H, and the energies' basis on other atoms.", "energies": "Single points on those structures, each with a search for lower electronic states, in x2c-TZVPPall (quadruple zeta from K on) with added diffuse functions, and with no counterpoise correction. Open shells are unrestricted, and so is a singlet where that lowers it. Each species has the spin that is lowest in ωB97M-V, which is the main method. ωB97M(2) is a double hybrid.", "CCSD(T)": "On restricted Hartree–Fock orbitals, in x2c-TZVPPall, plus MP2's change on going to x2c-QZVPPall with added diffuse functions. Hf to Hg instead have cc-pwCVTZ-PP and cc-pwCVQZ-PP, with core potentials. The valence is correlated, with any shells just under it, and the rest is frozen. It isn't extrapolated to a complete basis.", "thermal_terms": "An ideal gas at 1 bar, of rigid rotors with PBE0-D3(BJ)'s unscaled harmonic vibrations. The entropy of modes under about 100 cm⁻¹ is damped by Grimme's formula. Only one conformer counts, so entropies and free energies of floppy molecules are rough. All the methods share these terms, and the spin–orbit shift.", "charges_and_bond_orders": "Intrinsic charges and spin populations come from the DFT code's own form of intrinsic atomic orbitals, and bond orders are Wiberg–Mayer indices in similar orbitals.", "spin_orbit_coupling": "Only degenerate radicals' first-order lowering is counted, from their PBE0 orbitals, or for a free atom from the DFT code's built-in PBE atom."}, "check_against_measurements": "This reaction counts as unchecked, as the check had too few cases like it. On 36 measured main-group bond enthalpies (nearly all to H, halogens or alkyls, and none of them to Ga or In), ωB97M-V is off by a mean of 10 kJ/mol (3.1%), and passes the marks that were set beforehand.", "check_of_the_search": "Of 139 random reactions that were searched again, with 2.5 times the effort and other random starts, 0 of 263 species and 2 of 32 saddles came out over 4 kJ/mol lower. The largest fall in a barrier was 41 kJ/mol (13%). The reaction enthalpies moved by a mean of 0.1 kJ/mol (0.04%). That leaves out 1 whose repeat hadn't ended.", "products_less_reactants": {"enthalpy_at_298_K_kJ_per_mol": {"ωB97M-V": 406.0, "PBE0-D3(BJ)": 386.9, "r²SCAN-D4": 369.3, "ωB97M(2)": 407.4, "CCSD(T)": 398.5}, "agreement": "The 5 values agree on its sign. They span 38 kJ/mol, or 9% of ωB97M-V's.", "its_parts_kJ_per_mol": {"ωB97M-V electronic energy": 423.9, "spin–orbit shift": 0.0, "PBE0-D3(BJ) zero-point energy": -23.7, "heating to 298 K": 5.8}, "PBE0-D3(BJ)_entropy_at_298_K_J_per_mol_K": 165, "ωB97M-V_Gibbs_energy_at_1_bar_kJ_per_mol": {"298 K": 357, "500 K": 323, "700 K": 290}, "D3(BJ)_dispersion's_part_of_PBE0's_value_kJ_per_mol": 6.3}, "the_broken_bond_in_PBE0-D3(BJ)": {"ligand": "vinyl", "distances_Å": {"Si–C": 1.859}, "bond_order": 0.94, "relaxed_force_constant_N_per_m": 303, "ligand's_intrinsic_charge_e": -0.26, "ligand's_Bader_charge_e": -0.71, "electronic_energy_to_part_the_unrelaxed_fragments_kJ_per_mol": 425, "their_relaxation_afterwards_kJ_per_mol": {"the rest": -1, "the ligand": -19}}, "ceilings_on_the_rate": {"method": "A rough ceiling, as no path was searched: the equilibrium constant, times the rate at which the two products would rejoin if every collision of hard spheres 5 Å across did so, and at most kT/h. A barrier to rejoining, a change of spin or the need to line up makes the real rate lower, perhaps by powers of ten. It's the forward rate alone, in the high-pressure limit, so a small molecule at a reactor's pressure can be far slower, and a surface far faster. The rates aren't checked against measurements, and an error of 10 kJ/mol changes one 8-fold at 300 °C. The methods share their entropies, whose error can be tenfold too, and isn't in the spread.", "200 °C": {"log10_of_the_rate_per_s": {"ωB97M-V": -26.2, "PBE0-D3(BJ)": -24.1, "r²SCAN-D4": -22.1, "ωB97M(2)": -26.3, "CCSD(T)": -25.4}, "spread_across_methods_in_powers_of_ten": 4.2, "in_ωB97M-V": {"set_by": "the products' parting", "ΔH_kJ_per_mol": 406, "log10_of_the_prefactor_of_exp(−ΔH/RT)_per_s": 18.7}}, "300 °C": {"log10_of_the_rate_per_s": {"ωB97M-V": -18.4, "PBE0-D3(BJ)": -16.6, "r²SCAN-D4": -15.0, "ωB97M(2)": -18.5, "CCSD(T)": -17.7}, "spread_across_methods_in_powers_of_ten": 3.5, "in_ωB97M-V": {"set_by": "the products' parting", "ΔH_kJ_per_mol": 406, "log10_of_the_prefactor_of_exp(−ΔH/RT)_per_s": 18.6}}, "400 °C": {"log10_of_the_rate_per_s": {"ωB97M-V": -12.9, "PBE0-D3(BJ)": -11.4, "r²SCAN-D4": -10.1, "ωB97M(2)": -13.0, "CCSD(T)": -12.3}, "spread_across_methods_in_powers_of_ten": 3.0, "in_ωB97M-V": {"set_by": "the products' parting", "ΔH_kJ_per_mol": 405, "log10_of_the_prefactor_of_exp(−ΔH/RT)_per_s": 18.5}}}, "species": [{"species": "SiH3(vinyl)", "name": "vinylsilane", "formula": "C2H6Si", "spin": "singlet", "starts_relaxed": {"by the learned potential": 24, "by DFT, until clearly higher": 1}, "in_PBE0-D3(BJ)": {"bonds_to_the_centre": [{"ligand": "H", "count": 3, "distances_Å": {"Si–H": 1.487}, "bond_order": 0.95, "relaxed_force_constant_N_per_m": 279, "ligand's_intrinsic_charge_e": -0.12}, {"ligand": "vinyl", "count": 1, "distances_Å": {"Si–C": 1.859}, "bond_order": 0.94, "relaxed_force_constant_N_per_m": 303, "ligand's_intrinsic_charge_e": -0.26}], "angles_degrees": {"C–Si–H": [109, 111], "H–Si–H": [107, 109]}, "centre's_charge_e": {"intrinsic": 0.64, "Bader": 2.73}, "dipole_moment_D": 0.75, "highest_filled_level_eV": -8.02, "orbital_gap_eV": 7.46, "zero_point_energy_kJ_per_mol": 175.3, "entropy_at_298_K_J_per_mol_K": 286, "strongest_harmonic_infrared_bands_[cm⁻¹,km/mol]": [[715, 90], [924, 225], [953, 51], [2210, 196], [2221, 100]], "atoms_Å": "Si 0.000 0.000 0.000; H -0.180 1.124 -0.958; H -0.329 0.466 1.372; H 1.430 -0.407 -0.052; C -2.033 -1.902 0.398; C -1.111 -1.425 -0.434; H -2.185 -1.476 1.385; H -2.676 -2.736 0.133; H -1.008 -1.896 -1.409"}}, {"species": "SiH3", "name": "silyl radical", "formula": "H3Si", "spin": "doublet", "⟨S²⟩_in_ωB97M-V": 0.751, "starts_relaxed": {"by the learned potential": 16, "by DFT, until clearly higher": 3}, "in_PBE0-D3(BJ)": {"bonds_to_the_centre": [{"ligand": "H", "count": 3, "distances_Å": {"Si–H": 1.485}, "bond_order": 0.98, "relaxed_force_constant_N_per_m": 282, "ligand's_intrinsic_charge_e": -0.1}], "angles_degrees": {"H–Si–H": [111]}, "centre's_charge_e": {"intrinsic": 0.3, "Bader": 2.0}, "centre's_intrinsic_spin_population": 1.01, "dipole_moment_D": 0.01, "highest_filled_level_eV": -6.4, "orbital_gap_eV": 3.84, "zero_point_energy_kJ_per_mol": 55.4, "entropy_at_298_K_J_per_mol_K": 217, "strongest_harmonic_infrared_bands_[cm⁻¹,km/mol]": [[746, 54], [925, 114], [2195, 7], [2235, 209]], "atoms_Å": "Si 0.000 0.000 0.000; H 1.078 -0.775 -0.666; H 0.330 1.447 0.047; H -0.283 -0.531 1.358"}}, {"species": "vinyl", "name": "vinyl radical", "formula": "C2H3", "smiles": "[CH]=C", "spin": "doublet", "⟨S²⟩_in_ωB97M-V": 0.762}], "run_times": ["search over shapes, conformers and spins, with the learned potential OrbMol-v2, 3 runs (4 to 9 atoms): 11 to 19 s each on 4 vCPUs (AMD EPYC).", "PBE0-D3(BJ) relaxations and vibrations, in the DFT code, 3 runs (4 to 9 atoms): 10 to 42 s each on 4 vCPUs (AMD EPYC).", "single points in four functionals, with PBE0's charges and bond orders, in the DFT code, 3 runs (4 to 9 atoms): 11 to 46 s each on 4 vCPUs (AMD EPYC).", "CCSD(T) in a triple-zeta basis, and MP2 in a quadruple-zeta one, in the DFT code (9 atoms): 16 s on 8 vCPUs (AMD EPYC).", "CCSD(T) in a triple-zeta basis, and MP2 in a quadruple-zeta one, in the DFT code, 2 runs (4 to 5 atoms): 4 to 8 s each on 4 vCPUs (AMD EPYC).", "PBE0-D3(BJ) single points of the two unrelaxed fragments, in the DFT code (4 atoms): 6 s on 4 vCPUs (AMD EPYC)."]}